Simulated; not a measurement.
{"formula": "Y4AlAt5", "space_group": "C2/m", "property": "relaxed structure and formation energy", "method": {"name": "r²SCAN+rVV10", "program": "our DFT code", "known_error": "On compounds with a large volume per atom in our tests, it missed measured formation enthalpies by 0.06 eV per atom and volumes by 1.7% on average."}, "notes": ["A learned potential took the relaxation's first steps, and DFT finished it. No distortion of lower symmetry was looked for, except any that an order of spins or orbitals brings, so the crystal may be unstable against one.", "The values with spin–orbit coupling rest on a further run, with no atom moved. All the others leave it out. In our tests on six compounds, our DFT code and VASP differed by 0.01 eV per atom on average in the coupling's effect on the formation energy.", "The hull is built from a list of measured and predicted phases of these elements, in the same method. Most of those were relaxed by a learned potential and then loosely by DFT, which in a few left the potential's cell as it was.", "The states at the Fermi level are averaged over about 0.1 eV.", "A label such as Y1 counts that element's sites, in the structure's order.", "Our list of phases has no other structure of this formula, so none was compared.", "Nearly all the compounds of At from which the hull is built are copies of like elements' compounds, so a missing competing phase is likelier than usual.", "Spin–orbit coupling, left out unless a result names it, is strong in At. In our r²SCAN tests it raised four astatides' formation energies by 0.2 eV per At atom, lowered KAtF₄'s by as much, and narrowed the astatides' gaps by up to 0.9 eV.", "Astatine has no stable isotope, so this crystal is radioactive."], "values": {"formation_energy_eV_per_atom": -0.997, "energy_above_hull_meV_per_atom": 15, "band_gap_eV": 0.0, "states_at_fermi_level_per_eV_per_atom": 0.41, "unenhanced_sommerfeld_coefficient_mJ_per_K2_per_mol_of_atoms": 0.96, "density_g_per_cm3": 6.56, "volume_Å3_per_atom": 36.25, "magnetic_order": "none", "formation_energy_with_spin_orbit_eV_per_atom": -0.887, "band_gap_with_spin_orbit_eV": 0.0, "states_at_fermi_level_with_spin_orbit_per_eV_per_atom": 0.41, "dimensions_of_bonding": 3, "is_polar": false, "nearest_neighbours_Å": {"Y–Al": 2.78, "Y–At": 3.19}, "neighbours": {"Y1": "1 Al at 2.78 Å and 5 At (2 at 3.19, 2 at 3.23 and 1 at 3.42 Å)", "Y2": "2 Al at 2.86 Å (97° apart) and 4 At (1 at 3.24, 2 at 3.33 and 1 at 3.34 Å)", "Al": "6 Y (2 at 2.78 and 4 at 2.86 Å) [octahedron, angles 83 to 97°]", "At1": "4 Y at 3.33 Å", "At2": "3 Y (2 at 3.19 and 1 at 3.24 Å)", "At3": "4 Y (2 at 3.23, 1 at 3.34 and 1 at 3.42 Å)"}, "shortest_distances_of_other_pairs_Å": {"Y–Y": 3.81}, "lowest_mixture_of_other_formulas": [{"formula": "YAt2", "space_group": "R3m", "share_of_atoms": 0.75, "formation_energy_eV_per_atom": -1.217, "structure_is_by_analogy": true}, {"formula": "Y2Al", "space_group": "Pnma", "share_of_atoms": 0.15, "formation_energy_eV_per_atom": -0.34, "structure_is_from": "the Materials Project"}, {"formula": "YAl", "space_group": "Pbcm", "share_of_atoms": 0.1, "formation_energy_eV_per_atom": -0.484, "structure_is_by_analogy": true}], "energy_above_that_mixture_meV_per_atom": 15}, "structure": {"cell": {"a": 19.488, "b": 4.276, "c": 8.928, "beta": 102.93}, "sites": [["Y", "4i", 0.1466, 0, 0.0746], ["Y", "4i", 0.4988, 0, 0.7859], ["Al", "2a", 0, 0, 0], ["At", "2c", 0, 0, 0.5], ["At", "4i", 0.3298, 0, 0.6538], ["At", "4i", 0.3268, 0, 0.1776]], "relaxed_in": "r²SCAN+rVV10", "before_relaxation": {"source": "a guess, made by putting other elements into another crystal's structure, with its cell estimated from like compounds, by learned potentials and a fit to DFT's volumes", "space_group": "C2/m", "cell": {"a": 19.685, "b": 4.349, "c": 8.996, "beta": 102.44}, "sites": [["Y", "4i", 0.145, 0, 0.0645], ["Y", "4i", 0.497, 0, 0.7906], ["Al", "2a", 0, 0, 0], ["At", "2c", 0, 0, 0.5], ["At", "4i", 0.3272, 0, 0.6636], ["At", "4i", 0.3292, 0, 0.1847]]}}, "notes_on_the_results": {"notes": ["The formation energy is relative to hcp Y (ferromagnetic in r²SCAN+rVV10, unlike the real metal; the moments lower that metal by about 40 meV per Y atom), fcc Al and solid At₂ (a calculated form, as the solid has never been made).", "The relaxed crystal is itself among the listed phases, one built by analogy with a form of Y₄AlI₅.", "No lower state came from starting with parallel or opposed spins."]}, "run_times": {"relaxation_and_ground_state": ["The learned potential PET-MAD, first guess at the structure, which DFT may not use (10 atoms): 11 s on 4 vCPUs (AMD EPYC).", "Our DFT code, r²SCAN+rVV10 single point, 2 runs (10 atoms): 42 s (96 k-points, light settings) and 62 s (24 k-points, spin-polarised) on 4 vCPUs (Intel Xeon).", "Our DFT code, r²SCAN+rVV10 single point, 10 runs (light settings): from 14 s (10 atoms, 108 k-points) to 2.5 min (20 atoms, 54 k-points, spin-polarised) on 16 vCPUs (Intel Xeon), summing to 11 min.", "Our DFT code, r²SCAN+rVV10 relaxation, 2 runs (10 atoms): 84 s (288 k-points, 2 steps) and 7.2 min (120 k-points, 23 steps) on 16 vCPUs (Intel Xeon).", "Our DFT code, r²SCAN+rVV10 single point with band energies (10 atoms, 144 k-points, bands at 204 k-points): 36 s on 16 vCPUs (Intel Xeon).", "Our DFT code, r²SCAN+rVV10 single point with density of states (10 atoms, 64 k-points, 512-point k-mesh for the density of states): 38 s on 16 vCPUs (Intel Xeon).", "Our DFT code, r²SCAN+rVV10+SOC single point with density of states (10 atoms, 64 k-points, 512-point k-mesh for the density of states): 5.3 min on 16 vCPUs (Intel Xeon).", "Together these used 7.1 vCPU-hours."]}}